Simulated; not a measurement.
{"property": "capture of carriers at a defect's level", "host": "zinc-blende GaAs", "formula": "GaAs", "space_group": "F-43m", "defect": "Cu on a site of Ga next to Sn on a site of Ga", "symbol": "Cu_Ga–Sn_Ga", "level": "(0/-1)", "series": ["Capture at the levels of Cu_Ga–Sn_Ga in zinc-blende GaAs", "Capture at the (0/-1) level of Cu_Ga in zinc-blende GaAs, alone and with a neighbouring defect", "Capture at the (0/-1) level of Sn_Ga in zinc-blende GaAs, alone and with a neighbouring defect"], "method": "Every value is calculated by DFT, and not measured, in our plane-wave PAW DFT code. Each is under its method's name: the screened hybrid HSE06; DD-r²SCAN, which is r²SCAN with a share of 1/ε∞ = 0.086 of unscreened exact exchange; the middle-range hybrid HISS; or plain r²SCAN, whose gap is too narrow. The cell has 216 sites, on r²SCAN's lattice, with one mean-value k-point and smooth cutoffs centred on 360 eV (HSE06 and HISS) and 450 eV (DD-r²SCAN and r²SCAN). The defect's runs and the band edges take large frozen cores for As. Each charge's start came from a search of many sites, shapes and spins in r²SCAN and HSE06, on an earlier build. HSE06 relaxed those starts. To find two states that a downhill path joins, one charge's structure is then given the other charge and relaxed. Each method relaxed both states at those spins, and followed each along the line through the minima, with closed shells kept unpolarised. Lower electronic states were searched for at both minima's structures, and not at the other points. The points take a looser SCF tolerance than the default, which moved a test's energy by under 0.2 meV. Where the carrier leaves its orbital on the defect, the difference of the two curves is extended as a straight line. Levels have Kumagai and Oba's correction (Phys. Rev. B 89, 195205), and count from that method's own band edges. The ions beyond the cell are added, as a second vibration that a point charge displaces, to the relaxation energies, Huang–Rhys factors, light, barriers and cross-sections. Cross-sections follow Alkauskas, Yan and Van de Walle (Phys. Rev. B 90, 075202), on each method's anharmonic curves. All take HSE06's electron–phonon coupling with the bands within 26 meV of the edge, uncorrected for the cell's charge, and a point charge's Sommerfeld factor at HSE06's harmonic mean mass. That analysis is by our own code. There is no spin–orbit coupling, dispersion term, vibrational entropy or narrowing of the gap by vibrations.", "lab_check": {"result": "This kind missed most of the marks that were set before it was compared with measurements. Only its levels passed. The figures are HSE06's, mostly for Si, Ge and GaN, and no gate oxide or silicon nitride was checked.", "levels": "Passed in HSE06 and DD-r²SCAN, and missed in the other two. 55 of 57 were found, and missed by 0.13 eV on average (10% of the gap), and by up to 0.67. DD-r²SCAN's missed by 0.13, HISS's by 0.18 and r²SCAN's by 0.28. Differences within a host missed by 0.14 eV, which is 90% of their mean size, though those over 0.2 eV had the right sign in 93% of pairs. The only three in oxides (Ga₂O₃ and ZnO) were all about 0.4 eV too shallow (34 to 71% of their depth). HSE06's gaps of GaN and AlN are 8% too narrow, and the other hybrids' 5 to 16% too wide. Oxides' gaps may be further off.", "relaxation_energies": "Missed. 20 were too large by 0.17 eV on average (53% of the measured mean), as an offset and not a factor, and the other hybrids' were larger still. In GaN about 0.07 eV of that comes from how the measured ones are defined. Changes within a host were good to 28%, and those over 0.1 eV had the right sign in 96% of pairs. Ten phonon energies were 37% too low, largely as they leave out the ions beyond the cell.", "light": "Missed. All 16 energies were too low, by 0.45 eV on average (17%; DD-r²SCAN's missed by 12% and HISS's by 11%) and by up to 1.3 in ZnO, though changes over 0.2 eV within a host all had the right sign. Ten widths in GaN were within 11% on average, but their order was unreliable.", "cross_sections": "Missed badly. 30 of 44 got a value. The 16 that release under three times their relaxation energy were off by a median factor of 10, and by up to 10⁵. The other 14 were off by a median factor of about 6,000, and by up to 10¹⁰ or more, nearly all too low, as were all 7 at attractive centres.", "barriers": "Missed. The cross-sections' own had a value for only 11, which missed by 0.02 eV on average, or as much as their size. Of the 16 classical barriers on the curves, 8 were under 0.1 eV, and the rest were 0.12 to 2.3 eV. So a high barrier or a small cross-section here doesn't show that the real capture is slow."}, "known_error": "A random sample, of 69 levels of 25 defects, was repeated in HSE06 in a cell about twice as large, at one k-point. In gaps over 2 eV the levels moved by 0.3% of the gap on average, the relaxation energies by 1.5% of their mean and the barriers by 5% of theirs. In narrower gaps those were 1.3%, 7% and 27%, the last mostly in a few cases. Cross-sections typically moved under twofold, but at worst by over 10⁵ (in Ge). By the later, fuller set of those repeats, about one in nine distances between the minima, and one in seven Huang–Rhys factors, moved by 10% or more. Searching 26 crossings in all coordinates changed their barriers by about 20% of their mean, and lowered 5 by over 0.1 eV. In a small cell, VASP's HSE06 repeated 172 sums of the two relaxation energies to 0.3% of their mean in the wider gaps, and to 0.5% in the narrower. In one more it ended in another electronic state, and was 55% higher. A barrier that rests on an extended curve is rough. Searching 61 defects again, with three times the random moves, found a lower state at 7 of their 183 stable charges (4%).", "definitions": "Q is the mass-weighted distance along the straight line from the higher charge's minimum (x = 0) to the lower's (x = 1). A charge's relaxation energy is its energy at the other's structure above its own minimum. Its phonon energy is from the cell's curvature along Q about that minimum, and its Huang–Rhys factor counts the phonons in its relaxation. A barrier on the curves is the least classical energy at which the two states meet, with the carrier at its band's edge. Tunnelling or a crossing off the line can make a real activation energy far lower, and a repulsive centre's field adds to it. Marcus's is (released − λ)²/4λ, for the mean relaxation energy λ, where the two are within twofold. A capture is inverted if it releases more than the final charge's relaxation energy. Light's energies are vertical ones, between the level and that band's edge. They're given where they lie in the gap and both charges keep the carrier on the defect, and don't show that it glows. A width is at half height, for a Gaussian. It takes one vibration along the line for all those in the cell, and so is narrower than they would give wherever soft and stiff ones both take part. A cross-section is for direct capture by many phonons alone, into one final structure, and is the coefficient over √(3kT/m), with the density-of-states mass. It leaves out capture through excited or hydrogen-like states, other vibrations, Auger capture and light, so a real one can be far larger. The carrier is taken to be in its band, though many oxides trap holes by themselves. A host's atom between the sites, with an empty site beside it, has sometimes just swung aside by about 1 Å, with its bonds whole. A small v is a vacancy.", "notes_with_values_in_HSE06_unless_they_name_another_method": ["Some of these results are doubtful; see the notes after them."], "band_gap_eV": {"HSE06": 1.35, "DD-r²SCAN": 1.35, "HISS": 1.72, "r²SCAN": 0.96}, "level_above_valence_band_eV": {"HSE06": 0.29, "DD-r²SCAN": 0.36, "HISS": 0.35, "r²SCAN": 0.24}, "distance_between_the_minima_u½Å": {"HSE06": 1.9, "DD-r²SCAN": 1.7, "HISS": 1.97, "r²SCAN": 1.46}, "longest_move_of_an_atom_Å": {"HSE06": 0.07, "DD-r²SCAN": 0.06, "HISS": 0.08, "r²SCAN": 0.05}, "part_of_each_relaxation_energy_from_ions_beyond_the_cell_eV": 0.01, "states": [{"charge": 0, "net_spin_μB": 1, "structure_in_HSE06": "One Cu lies on a 4-fold site of Ga, with 4 As at 2.36 to 2.39 Å. One Sn lies on a 4-fold site of Ga, with 4 As at 2.57 to 2.60 Å. Those two atoms are 4.03 Å apart.", "relaxation_energy_eV": {"HSE06": 0.09, "DD-r²SCAN": 0.08, "HISS": 0.11, "r²SCAN": 0.06}, "phonon_energy_meV": {"HSE06": 13, "DD-r²SCAN": 13, "HISS": 14, "r²SCAN": 13}, "Huang_Rhys_factor": {"HSE06": 5.8, "DD-r²SCAN": 5.0, "HISS": 6.9, "r²SCAN": 3.7}}, {"charge": -1, "net_spin_μB": 0, "structure_in_HSE06": "One Cu lies on a 4-fold site of Ga, with 4 As at 2.36 Å. One Sn lies on a 4-fold site of Ga, with 4 As at 2.57 to 2.60 Å. Those two atoms are 4.00 Å apart.", "relaxation_energy_eV": {"HSE06": 0.1, "DD-r²SCAN": 0.09, "HISS": 0.12, "r²SCAN": 0.07}, "phonon_energy_meV": {"HSE06": 14, "DD-r²SCAN": 15, "HISS": 15, "r²SCAN": 14}, "Huang_Rhys_factor": {"HSE06": 6.4, "DD-r²SCAN": 5.4, "HISS": 7.4, "r²SCAN": 4.0}}], "electron_capture": {"reaction": "Cu_Ga–Sn_Ga(0) + e⁻ → Cu_Ga–Sn_Ga(-1)", "centre": "neutral", "energy_released_eV": {"HSE06": 1.06, "DD-r²SCAN": 0.99, "HISS": 1.37, "r²SCAN": 0.72}, "barrier_on_the_curves_eV": {"HSE06": 1.96, "DD-r²SCAN": 1.84, "HISS": "over 2.5", "r²SCAN": 1.13}, "Marcus's_barrier_eV": {"HSE06": "over 2.5", "DD-r²SCAN": "over 2.5", "HISS": "over 2.5", "r²SCAN": 1.71}, "emitted_light_eV": {"HSE06": 0.96, "DD-r²SCAN": 0.9, "HISS": 1.25, "r²SCAN": 0.65}, "its_width_at_0_K_eV": {"HSE06": 0.1, "DD-r²SCAN": 0.1, "HISS": 0.11, "r²SCAN": 0.09}, "absorbed_light_that_frees_the_carrier_eV": {"HSE06": 1.14, "DD-r²SCAN": 1.06, "HISS": 1.47, "r²SCAN": 0.78}, "doubts_on_the_cross_section": "In HSE06 the capture releases over three times its relaxation energy, where one vibration gives far too little, and other routes usually take over.", "direct_multiphonon_cross_section_at_300_K_cm²": {"HSE06": "under 1e-24", "DD-r²SCAN": "under 1e-24", "HISS": "under 1e-24", "r²SCAN": "under 1e-24"}, "in_HSE06": {"coupling_eV_per_u½Å": 0.0008, "coupling_taken_at": "Cu_Ga–Sn_Ga(-1)", "Sommerfeld_factor_at_300_K": 1.0}}, "hole_capture": {"reaction": "Cu_Ga–Sn_Ga(-1) + h⁺ → Cu_Ga–Sn_Ga(0)", "centre": "attractive", "energy_released_eV": {"HSE06": 0.29, "DD-r²SCAN": 0.36, "HISS": 0.35, "r²SCAN": 0.24}, "barrier_rests_on_an_extended_curve_in": "HSE06, DD-r²SCAN, HISS and r²SCAN", "barrier_on_the_curves_eV": {"HSE06": 0.16, "DD-r²SCAN": 0.31, "HISS": 0.17, "r²SCAN": 0.16}, "Marcus's_barrier_eV": {"HSE06": 0.11, "DD-r²SCAN": 0.24, "HISS": 0.12, "r²SCAN": 0.12}, "emitted_light_eV": {"HSE06": 0.21, "DD-r²SCAN": 0.28, "HISS": 0.24, "r²SCAN": 0.18}, "its_width_at_0_K_eV": {"HSE06": 0.08, "DD-r²SCAN": 0.08, "HISS": 0.1, "r²SCAN": 0.08}, "absorbed_light_that_frees_the_carrier_eV": {"HSE06": 0.39, "DD-r²SCAN": 0.45, "HISS": 0.47, "r²SCAN": 0.31}, "doubts_on_the_cross_section": "In HSE06 the capture releases over three times its relaxation energy, where one vibration gives far too little, and other routes usually take over. An attractive centre often captures much faster through its hydrogen-like states.", "direct_multiphonon_cross_section_at_300_K_cm²": {"HSE06": 5.5e-15, "DD-r²SCAN": 1.2e-16, "HISS": 3.2e-15, "r²SCAN": 5.1e-15}, "its_range_among_the_hybrids_in_decades": 1.7, "in_HSE06": {"coupling_eV_per_u½Å": 0.025, "coupling_taken_at": "Cu_Ga–Sn_Ga(0)", "Sommerfeld_factor_at_300_K": 4.5, "coefficient_at_300_K_cm³_per_s": 8.5e-08, "cross_section_cm²": {"150 K": 1.2e-15, "450 K": 1.3e-14}, "its_activation_energy_near_300_K_eV": 0.06}}, "agreement_between_methods": {"the_level_lies": {"in the gap's lower half": "HSE06, DD-r²SCAN, HISS and r²SCAN"}, "the_lower_barrier_on_the_curves_is": {"the hole's": "HSE06, DD-r²SCAN, HISS and r²SCAN"}, "the_electron's_capture_is": {"inverted": "HSE06, DD-r²SCAN, HISS and r²SCAN"}, "the_hole's_capture_is": {"inverted": "HSE06, DD-r²SCAN, HISS and r²SCAN"}, "range_of_λ_among_the_hybrids_as_percent_of_its_mean": 33}, "atoms_in_HSE06": {"orbital_that_takes_the_carrier": "By Löwdin's projections at x = 0.5 and one k-point, which can make like atoms differ, it has 19% on As4 (mostly p), 15% on Cu1 (mostly d) and 11% on As2 (mostly p), and 20% on the half of the atoms that is furthest from the defect.", "bonds_and_near_distances_that_change_most_Å_from_0_to_-1": ["Ga1–As2 2.460 → 2.416", "Ga3–As4 2.457 → 2.417", "As4–Cu1 2.394 → 2.360", "As1–Ga2 2.443 → 2.416", "Ga5–As4 2.432 → 2.409", "Ga3–As8 2.477 → 2.459"], "columns": "atom | place at x = 0, in Å from the defect's middle | move to x = 1, in Å | moments at x = 0 and 1, in μB | Bader charges likewise", "nearest_atoms": ["Cu1 | 1.42 -1.43 0.03 | 0.01 0.02 0.02 | 0.21 0.00 | 0.22 0.17", "Sn1 | -1.42 1.43 -0.03 | 0.02 -0.01 0.00 | 0.00 0.00 | 0.85 0.84", "As1 | 2.82 -2.74 -1.36 | -0.04 -0.01 0.00 | 0.04 0.00 | -0.73 -0.72", "As2 | 0.04 -2.72 1.46 | -0.01 -0.03 -0.06 | 0.10 0.00 | -0.70 -0.71", "As3 | 0.11 -0.09 -1.43 | 0.01 -0.02 0.01 | 0.01 0.00 | -0.68 -0.65", "As4 | 2.77 -0.04 1.43 | 0.00 0.03 -0.04 | 0.17 0.00 | -0.65 -0.71", "As5 | -2.94 2.96 -1.47 | 0.01 0.00 0.01 | 0.00 0.00 | -0.79 -0.80", "As6 | -2.92 -0.03 1.52 | 0.01 -0.01 0.00 | 0.00 0.00 | -0.79 -0.79", "As7 | 0.05 2.93 1.51 | 0.01 0.00 0.01 | 0.00 0.00 | -0.79 -0.79", "Ga1 | -1.39 -4.16 0.05 | -0.02 -0.03 0.03 | 0.02 0.00 | 0.80 0.81", "Ga2 | 1.45 -4.17 -2.79 | 0.01 -0.02 0.00 | 0.02 0.00 | 0.81 0.81", "Ga3 | 4.19 1.40 0.03 | 0.02 0.03 0.05 | 0.02 0.00 | 0.80 0.81", "Ga4 | 4.22 -1.37 2.85 | -0.02 0.05 -0.02 | 0.01 0.00 | 0.81 0.80", "Ga5 | 1.44 1.39 2.87 | 0.05 0.01 0.00 | 0.01 0.00 | 0.80 0.80", "As8 | 5.63 2.85 1.43 | 0.03 0.03 0.01 | 0.04 0.00 | -0.80 -0.82"]}, "curves_in_HSE06": {"columns": "x | Q in u½Å | the cell's energy in eV above its own minimum, of Cu_Ga–Sn_Ga(0) | of Cu_Ga–Sn_Ga(-1). Brackets mark a point that the curve leaves out, as one charge's electrons are changing their state there or before it, and a dash one that wasn't obtained.", "points": ["-5.88 | -11.19 | 2.586 | 3.688", "-4.28 | -8.16 | 1.393 | 2.236", "-2.81 | -5.35 | 0.601 | 1.186", "-1.39 | -2.64 | 0.146 | 0.473", "0.00 | 0.00 | 0.000 | 0.084", "0.25 | 0.48 | 0.004 | 0.047", "0.50 | 0.95 | 0.018 | 0.021", "0.75 | 1.43 | 0.040 | 0.005", "1.00 | 1.90 | 0.070 | 0.000", "2.29 | 4.35 | (0.263) | 0.141", "3.65 | 6.96 | – | 0.600", "5.05 | 9.62 | – | 1.397", "6.54 | 12.46 | – | 2.592"]}, "host_crystal": {"primitive_cell_Å": ["2.8340 -2.8341 0.0000", "-2.8340 0.0000 -2.8340", "2.8340 2.8341 0.0000"], "supercell_matrix": [[3, 6, 3], [3, 0, 3], [3, 0, -3]], "nearest_image_Å": 17, "means_over_directions_in_r²SCAN": {"optical_permittivity": 11.67, "static_permittivity": 13.6, "mean_longitudinal_optical_phonon_meV": 36}, "masses_of_one_band_and_valley_in_HSE06": {"electron": {"density_of_states": 0.061, "harmonic_mean": 0.061}, "hole": {"density_of_states": 0.58, "harmonic_mean": 0.13}}}, "notes_on_the_results": {"notes_with_values_in_HSE06_unless_they_name_another_method": ["In r²SCAN part of the carrier's orbital lies far from the defect's middle, so its values may depend on the cell's size.", "In this host bonds that should be equal can come out slightly unequal. "]}, "run_times": ["HSE06 relaxation and search for lower electronic states in our DFT code, 3 runs (216 atoms): 35 to 70 s each on one H100.", "HSE06 in our DFT code: both charges' relaxations, the points of both curves, and the searches for lower electronic states (216 atoms): 421 s on one H100.", "HSE06 relaxation of the perfect supercell, and band edges in the primitive cell, in our DFT code (216 atoms): 17 s on one H200.", "HSE06 electron–phonon couplings with the band edges in our DFT code (216 atoms): 269 s on one H100.", "DD-r²SCAN in our DFT code: both charges' relaxations, the points of both curves, and the searches for lower electronic states (216 atoms): 497 s on one H100.", "DD-r²SCAN relaxation of the perfect supercell, and band edges in the primitive cell, in our DFT code (216 atoms): 23 s on one H100.", "HISS in our DFT code: both charges' relaxations, the points of both curves, and the searches for lower electronic states (216 atoms): 537 s on one H100.", "HISS relaxation of the perfect supercell, and band edges in the primitive cell, in our DFT code (216 atoms): 28 s on one H200.", "r²SCAN in our DFT code: both charges' relaxations, the points of both curves, and the searches for lower electronic states (216 atoms): 2,555 s on 32 vCPUs (Intel Xeon 6975P-C).", "r²SCAN relaxation of the perfect supercell, and band edges in the primitive cell, in our DFT code (216 atoms): 41 s on 32 vCPUs (AMD EPYC)."]}